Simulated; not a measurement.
{"layers_of": "Al", "formula": "Al", "series": "Only the coverage changes.", "face": "Ru(10-15)", "about": "Part of a network of reactions for the thermal atomic layer deposition of Ru on itself. The slab was cut from the crystal at rev-vdW-DF2's lattice (a = 2.711, c = 4.276 Å), and is 7.2 Å thick, with its lowest 50% of atoms held. It has narrow (0001) terraces, between steps of both close-packed sorts. In rev-vdW-DF2's tests of this slab with Cl, CO and an adatom, a finer k-mesh than the energies' moved an energy of adsorption by up to 0.01 eV (0.6%), a wider cell (where the site was the same) by 0.01 eV (0.6%), and more held layers by 0.13 eV (7.0%), where the percentages are of those energies' mean size.", "method": "Plane-wave PAW DFT in our DFT code. rev-vdW-DF2 made the structures and vibrations, from starts that learned potentials proposed, and r²SCAN+rVV10, optB88-vdW and RPBE are single points on those structures. optB88-vdW is close kin to rev-vdW-DF2, so their agreement shows little. RPBE has no dispersion, so it binds large fragments too weakly, to the slab and to each other. A star marks what is adsorbed. Energies are electronic, with no zero-point energy unless they say so. PET-MAD ran with D3 dispersion. The slab is Ru80, with its lowest 40 atoms held, in a cell of 1.35 nm² by 22.5 Å, with a dipole correction. Its k-mesh is 2×2 shifted for structures and 3×3 for energies, which are extrapolated from a Gaussian smearing of 0.2 eV. Each energy had a search for lower electronic states. rev-vdW-DF2's also tested for a magnet, and the other methods have spin only where it found one. Each layer is the lowest that was found with every copy whole and touching the slab, and with no atom of the slab over about 1.8 Å from its site. It has to repeat with the cell, so an order that doesn't fit is missed. Copies may not come within bonding distance, of about 1.25 single bonds, except by metal, Si or B atoms, or as bare P. Nothing here tests a layer against breaking up, or against a compound of the film.", "known_errors": ["Against 9 binding energies of H, O and small molecules on Ru, Rh and Ir, derived from measurements, the mean absolute error was 0.33 eV (29% of the mean size) in rev-vdW-DF2, 0.49 (43%) in r²SCAN+rVV10, 0.33 (29%) in optB88-vdW and 0.29 (25%) in RPBE. In rev-vdW-DF2, all of them were too strong. RPBE's error is mostly that of NH₃ and two alkanes, which it binds too weakly or not at all. In rev-vdW-DF2, 7 differences between them of over 0.2 eV (0.61 on average) were 25% off, and 100% had the right sign. So rev-vdW-DF2 missed our pass mark (0.2 eV and 25%, with differences under 50% off and 85% right in sign). Trends between faces are barely tested. No measured case had a halogen, a precursor or a large ligand, or was on Mo or a compound.", "Against the 7 densest layers seen in vacuum on Ru and Rh, the mean absolute error was 0.10 of a layer (17% of the mean size) in rev-vdW-DF2, 0.14 (23%) in r²SCAN+rVV10, 0.10 (17%) in optB88-vdW and 0.08 (14%) in RPBE. Ours end where one more molecule binds by under 30 kT, partly at assumed temperatures, and Cl's and Br's were 56% and 31% too dense in rev-vdW-DF2, though slow sticking may limit the measured ones. Against 2 measured falls of binding with coverage on Ru, the mean absolute error was 0.18 eV (41% of the mean size) in rev-vdW-DF2, 0.15 (34%) in r²SCAN+rVV10, 0.18 (40%) in optB88-vdW and 0.07 (16%) in RPBE. So rev-vdW-DF2 met our pass mark (20% in the layers, and 0.2 eV and 50% in the falls). No measured case was of a large ligand, or on Mo or a compound.", "For 42 random fragments and faces, a search twice as long from another seed differed by 0.010 eV a copy on average over 216 counts (4% of their mean change with coverage), and 0.24 at worst, where no atom of the slab had moved by over 0.8 Å. Where one had, it was 0.037 eV a copy on average over 69 counts (11% of their mean change with coverage), and 0.23 at worst.", "In 54 random cases with no spin in the narrower cells, VASP's r²SCAN+rVV10 gave the changes in a copy's mean energy with coverage within 0.011 eV of this program's on average (2.4% of their mean size), and 0.05 eV at worst."], "search": "At each count the learned potential PET-MAD began 64 to 96 relaxations, of ordered and random arrangements and of changes to the lowest. Another learned potential also ranked the lowest, with short anneals. DFT relaxed up to 4 of each count, and a lower one may exist.", "reaction": "Al(solid) → Al*", "how_to_read": "A further copy's energy is the mean for those added since the row before. Structures have z from the clean slab's highest atom. Only the last listed copy vibrates, with everything else still, and it needn't be a typical one.", "clean_face_in_rev-vdW-DF2": {"sides_Å": [[12.57, 0.0], [-1.17, 10.78]], "repeats_of_its_smallest_cell": 4, "work_function_eV": 4.87, "highest_atoms_Å": "Ru 11.09 9.38 -2.29; Ru 11.38 6.69 -2.30; Ru 11.67 3.99 -2.30; Ru 11.97 1.30 -2.30; Ru 3.05 8.51 -1.58; Ru 3.34 5.82 -1.58; Ru 3.63 3.12 -1.58; Ru 3.93 0.43 -1.58; Ru 9.04 7.80 -1.49; Ru 9.34 5.10 -1.49; Ru 9.63 2.41 -1.49; Ru 8.75 10.49 -1.49; Ru 0.99 6.92 -0.91; Ru 1.29 4.23 -0.91; Ru 1.58 1.53 -0.91; Ru 0.70 9.62 -0.91; Ru 6.67 8.90 -0.76; Ru 6.97 6.21 -0.76; Ru 7.26 3.52 -0.76; Ru 7.55 0.82 -0.76; Ru 11.30 8.04 -0.15; Ru 11.60 5.35 -0.15; Ru 11.89 2.65 -0.15; Ru 11.01 10.74 -0.15; Ru 4.74 7.33 0.00; Ru 5.03 4.64 0.00; Ru 5.32 1.94 0.00; Ru 4.44 10.03 0.00"}, "layers": [{"copies": 1, "per_nm²": 0.7, "each_further_copy_eV": {"rev-vdW-DF2": -1.88, "r²SCAN+rVV10": -1.97, "optB88-vdW": -1.89, "RPBE": -1.61, "range": "0.36 eV, 20% of their mean size (0.09 eV without RPBE)", "signs": "agree"}, "in_rev-vdW-DF2": {"copies_by_their_bonds": {"Al to 5 Ru": 1}, "bonds_to_the_slab_Å": {"Al–Ru": "2.54 to 2.68"}, "mean_bader_charge_e": 1.12, "work_function_eV": 4.82, "largest_move_of_a_slab_atom_Å": 0.07, "the_last_copy's_wavenumbers_cm-1": "189 206 274", "structure_Å": "Al 9.31 6.46 0.58"}}, {"copies": 4, "per_nm²": 3.0, "each_further_copy_eV": {"rev-vdW-DF2": -1.85, "r²SCAN+rVV10": -1.98, "optB88-vdW": -1.82, "RPBE": -1.66, "range": "0.32 eV, 18% of their mean size (0.16 eV without RPBE)", "signs": "agree"}, "mean_of_all_copies_eV": {"rev-vdW-DF2": -1.86, "r²SCAN+rVV10": -1.98, "optB88-vdW": -1.84, "RPBE": -1.64}, "in_rev-vdW-DF2": {"copies_by_their_bonds": {"Al to 5 Ru": 4}, "bonds_to_the_slab_Å": {"Al–Ru": "2.59 to 2.73"}, "to_the_nearest_other_copy_Å": "2.71", "contacts_of_bonding_length_between_copies": {"Al–Al": 4}, "mean_bader_charge_e": 1.06, "work_function_eV": 4.77, "largest_move_of_a_slab_atom_Å": 0.09, "the_last_copy's_wavenumbers_cm-1": "199 246 283", "structure_Å": "Al 9.64 3.77 0.63; Al 9.06 9.16 0.63; Al 9.93 1.08 0.63; Al 9.35 6.47 0.63"}}, {"copies": 8, "per_nm²": 5.9, "each_further_copy_eV": {"rev-vdW-DF2": -1.83, "r²SCAN+rVV10": -1.93, "optB88-vdW": -1.81, "RPBE": -1.61, "range": "0.32 eV, 18% of their mean size (0.12 eV without RPBE)", "signs": "agree"}, "mean_of_all_copies_eV": {"rev-vdW-DF2": -1.84, "r²SCAN+rVV10": -1.95, "optB88-vdW": -1.83, "RPBE": -1.63}, "in_rev-vdW-DF2": {"copies_by_their_bonds": {"Al to 5 Ru": 8}, "bonds_to_the_slab_Å": {"Al–Ru": "2.56 to 2.69"}, "to_the_nearest_other_copy_Å": "2.71", "contacts_of_bonding_length_between_copies": {"Al–Al": 8}, "mean_bader_charge_e": 1.05, "work_function_eV": 4.54, "largest_move_of_a_slab_atom_Å": 0.12, "the_last_copy's_wavenumbers_cm-1": "210 247 283", "structure_Å": "Al 3.28 0.36 0.81; Al 2.99 3.05 0.81; Al 2.40 8.44 0.81; Al 2.69 5.74 0.81; Al 9.88 1.07 0.64; Al 9.01 9.16 0.64; Al 9.59 3.77 0.64; Al 9.30 6.46 0.64"}}, {"copies": 12, "per_nm²": 8.9, "each_further_copy_eV": {"rev-vdW-DF2": -1.18, "r²SCAN+rVV10": -1.27, "optB88-vdW": -1.17, "RPBE": -1.05, "range": "0.22 eV, 19% of their mean size (0.10 eV without RPBE)", "signs": "agree"}, "mean_of_all_copies_eV": {"rev-vdW-DF2": -1.62, "r²SCAN+rVV10": -1.72, "optB88-vdW": -1.61, "RPBE": -1.43}, "in_rev-vdW-DF2": {"copies_by_their_bonds": {"Al to 5 Ru": 8, "Al to 3 Ru": 4}, "bonds_to_the_slab_Å": {"Al–Ru": "2.58 to 2.73"}, "to_the_nearest_other_copy_Å": "2.71", "contacts_of_bonding_length_between_copies": {"Al–Al": 20}, "mean_bader_charge_e": 0.99, "work_function_eV": 4.5, "largest_move_of_a_slab_atom_Å": 0.19, "the_last_copy_is_bonded": "Al to 5 Ru", "the_last_copy's_wavenumbers_cm-1": "212 261 265", "structure_Å": "Al 8.96 9.15 0.64; Al 9.26 6.46 0.64; Al 9.55 3.76 0.64; Al 9.84 1.07 0.64; Al 12.48 9.53 1.69; Al 12.77 6.84 1.69; Al 13.06 4.14 1.69; Al 13.36 1.45 1.69; Al 3.34 0.36 0.90; Al 2.46 8.45 0.90; Al 2.76 5.75 0.90; Al 3.05 3.06 0.90"}}, {"copies": 16, "per_nm²": 11.8, "each_further_copy_eV": {"rev-vdW-DF2": -1.37, "r²SCAN+rVV10": -1.39, "optB88-vdW": -1.37, "RPBE": -1.19, "range": "0.20 eV, 15% of their mean size (0.02 eV without RPBE)", "signs": "agree"}, "mean_of_all_copies_eV": {"rev-vdW-DF2": -1.56, "r²SCAN+rVV10": -1.64, "optB88-vdW": -1.55, "RPBE": -1.37}, "in_rev-vdW-DF2": {"copies_by_their_bonds": {"Al to 5 Ru": 8, "Al to 3 Ru": 8}, "bonds_to_the_slab_Å": {"Al–Ru": "2.54 to 2.72"}, "to_the_nearest_other_copy_Å": "2.71", "contacts_of_bonding_length_between_copies": {"Al–Al": 28}, "mean_bader_charge_e": 0.93, "work_function_eV": 4.49, "largest_move_of_a_slab_atom_Å": 0.21, "the_last_copy_is_bonded": "Al to 3 Ru", "the_last_copy's_wavenumbers_cm-1": "161 243 264", "structure_Å": "Al 8.92 9.15 0.72; Al 9.21 6.45 0.72; Al 9.50 3.76 0.72; Al 9.79 1.06 0.72; Al -0.12 9.53 1.69; Al 0.18 6.84 1.69; Al 0.47 4.14 1.69; Al 0.76 1.45 1.69; Al 3.33 0.36 0.88; Al 2.45 8.45 0.88; Al 2.75 5.75 0.87; Al 3.04 3.06 0.88; Al 6.75 3.46 1.75; Al 7.04 0.77 1.75; Al 6.46 6.15 1.75; Al 6.17 8.85 1.75"}}, {"copies": 20, "per_nm²": 14.8, "each_further_copy_eV": {"rev-vdW-DF2": -0.19, "r²SCAN+rVV10": -0.31, "optB88-vdW": -0.17, "RPBE": -0.14, "range": "0.17 eV, 84% of their mean size (0.14 eV without RPBE)", "signs": "agree"}, "mean_of_all_copies_eV": {"rev-vdW-DF2": -1.28, "r²SCAN+rVV10": -1.37, "optB88-vdW": -1.27, "RPBE": -1.13}, "in_rev-vdW-DF2": {"copies_by_their_bonds": {"Al to 3 Ru": 8, "Al to 5 Ru": 8, "Al to 2 Ru": 4}, "bonds_to_the_slab_Å": {"Al–Ru": "2.54 to 2.75"}, "to_the_nearest_other_copy_Å": "2.71", "contacts_of_bonding_length_between_copies": {"Al–Al": 48}, "mean_bader_charge_e": 0.87, "work_function_eV": 4.53, "largest_move_of_a_slab_atom_Å": 0.23, "the_last_copy_is_bonded": "Al to 3 Ru", "the_last_copy's_wavenumbers_cm-1": "222 244 260", "structure_Å": "Al 4.83 5.98 2.54; Al 5.12 3.28 2.54; Al 5.41 0.59 2.54; Al 4.54 8.67 2.54; Al 13.33 1.45 1.70; Al 12.46 9.53 1.70; Al 12.75 6.84 1.70; Al 13.04 4.14 1.70; Al 2.63 5.74 0.81; Al 2.92 3.04 0.81; Al 3.21 0.35 0.81; Al 2.34 8.43 0.81; Al 9.94 1.08 0.71; Al 9.07 9.16 0.71; Al 9.36 6.47 0.71; Al 9.65 3.77 0.71; Al 7.82 -0.51 1.56; Al 6.94 7.57 1.56; Al 7.24 4.88 1.56; Al 7.53 2.18 1.56"}}, {"copies": 24, "per_nm²": 17.7, "each_further_copy_eV": {"rev-vdW-DF2": 0.04, "r²SCAN+rVV10": 0.03, "optB88-vdW": 0.03, "RPBE": 0.07, "range": "0.04 eV, of values near zero (0.01 eV without RPBE)", "signs": "too near zero to tell"}, "mean_of_all_copies_eV": {"rev-vdW-DF2": -1.06, "r²SCAN+rVV10": -1.14, "optB88-vdW": -1.05, "RPBE": -0.93}, "in_rev-vdW-DF2": {"copies_by_their_bonds": {"Al to 3 Ru": 8, "Al to 5 Ru": 8, "Al to 1 Ru": 4, "Al to 2 Ru": 4}, "bonds_to_the_slab_Å": {"Al–Ru": "2.56 to 2.87"}, "to_the_nearest_other_copy_Å": "2.71", "contacts_of_bonding_length_between_copies": {"Al–Al": 68}, "mean_bader_charge_e": 0.75, "work_function_eV": 4.53, "largest_move_of_a_slab_atom_Å": 0.22, "the_last_copy_is_bonded": "Al to 5 Ru", "the_last_copy's_wavenumbers_cm-1": "248 291 304", "structure_Å": "Al 7.20 4.87 1.59; Al 11.08 2.56 2.78; Al 10.79 5.26 2.78; Al 0.56 4.15 1.72; Al 0.85 1.45 1.72; Al 0.27 6.84 1.72; Al 6.62 10.26 1.59; Al 6.91 7.57 1.59; Al 10.20 10.65 2.78; Al 10.49 7.95 2.78; Al 5.12 3.28 2.56; Al 9.01 9.16 0.66; Al 5.41 0.59 2.56; Al 4.83 5.98 2.56; Al 2.95 3.05 0.82; Al 2.66 5.74 0.82; Al -0.02 9.54 1.72; Al 2.37 8.44 0.82; Al 3.25 0.35 0.82; Al 4.53 8.67 2.56; Al 9.89 1.07 0.66; Al 9.31 6.46 0.66; Al 7.49 2.18 1.59; Al 9.60 3.77 0.66"}}], "denser_layers": "With 25 copies PET-MAD's relaxations left no such layer: a copy rose out of contact with the slab (32 starts). DFT didn't try that count. So the last row is where the search ended, and a real layer may saturate before or after it.", "unevenness": "In rev-vdW-DF2 these counts lie above patches of a thinner and a denser layer: 12 (0.38 eV a cell). Either the copies gather into islands, or the cell or the search missed a lower arrangement.", "whether_the_methods_agree_on_further_copies": {"margin_eV": 0.05, "on_each_member's_sign": {"agree": 6, "disagree": 0, "too_close_to_tell": 1}, "on_each_pair's_order": {"agree": 18, "disagree": 0, "too_close_to_tell": 3}}, "run_times": ["a search for a fragment's layers with the learned potential PET-MAD (108 atoms): 1,290 s on 16 vCPUs (AMD EPYC).", "anneals by molecular dynamics, and relaxations with a learned potential, and not DFT, 7 runs (81 to 104 atoms): 92 to 141 s each on one shared H100.", "relaxations with a learned potential, and not DFT, 7 runs (81 to 104 atoms): 1 to 2 s each on one shared H100.", "rev-vdW-DF2 relaxation of a slab in our DFT code, 19 runs (80 to 104 atoms): 45 to 186 s each on 16 vCPUs (AMD EPYC, Intel Xeon).", "rev-vdW-DF2 single point on a slab in our DFT code, with a search for lower electronic states, 9 runs (80 to 104 atoms): 29 to 1,212 s each on 16 vCPUs (AMD EPYC, Intel Xeon).", "r²SCAN+rVV10 single point on a slab in our DFT code, with a search for lower electronic states, 8 runs (80 to 104 atoms): 148 to 552 s each on 16 vCPUs (AMD EPYC, Intel Xeon).", "optB88-vdW single point on a slab in our DFT code, with a search for lower electronic states, 8 runs (80 to 104 atoms): 50 to 214 s each on 16 vCPUs (AMD EPYC, Intel Xeon).", "RPBE single point on a slab in our DFT code, with a search for lower electronic states, 8 runs (80 to 104 atoms): 37 to 69 s each on 16 vCPUs (AMD EPYC, Intel Xeon).", "rev-vdW-DF2 force constants of an adsorbate by finite differences in our DFT code, 7 runs (81 to 104 atoms): 103 to 413 s each on 16 vCPUs (AMD EPYC, Intel Xeon)."]}